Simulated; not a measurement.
{"material": "amorphous SiO₂/largely crystalline HfO₂ with an oxide layer of 75% W and 25% Rb", "family": "dipole layers between amorphous silica and largely crystalline hafnia", "design": {"dopant": "W", "codopant": "Rb", "share": 25}, "added_cations_1e14_per_cm2": {"Rb": 1.81, "W": 5.44}, "method": "Learned potentials made this structure. NEP89 quenched the two films, and PET-MAD relaxed them, and then, with every mass set to 25 u, melted the middle of the stack at 5000 K, held it at 3200 K for 4.5 ps, cooled it to 1400 K in 9 ps and then to 100 K, and relaxed it. r²SCAN at 500 eV (PAW, Γ point, dipole correction) then relaxed it for up to 12 steps, towards 0.12 eV/Å. Atoms tagged 0 stayed where the potentials put them, and those tagged 2 moved as one body. The undoped stacks' and crystalline oxides' values were calculated beforehand in the DFT code, with the same PAW files. A threshold shift is the vacuum step of a blank, which is the same stack with a layer of HfO₂, less this stack's.", "check_against_measurements": "This method missed its check: for six elements, differences between mean shifts were 0.32 V off, where 0.25 was allowed and predicting no change gives 0.44. That supports a large change's direction, and not its size. The other quantities are unchecked. No measured shift was compared for Rb. No measured shift was compared for W.", "limits": "There is no silicon channel, gate metal or fixed charge, and the layer was put at the interface by hand. The potentials have no explicit long-range electrostatics. PET-MAD's energies favour large dipoles more than r²SCAN's do, so it probably exaggerates differences between layers. The slab's free faces can set its gap. The melt's height is fixed by an assumed volume for each oxide, which the added thickness mostly repeats.", "note": "This is one small glass. Its step scatters from glass to glass by 0.6 to 1.2 V, depending on the layer, so only the mean of many is a prediction. A state's shares are as the DFT code divides it among the atoms, and another division would give other shares.", "zero_of_the_shifts": "The blank only adds HfO₂ to HfO₂, which should shift nothing, yet its vacuum step lies 0.26 ± 0.05 V from that of the stack with no layer, for an unknown cause. So the zero of these shifts is unsure by about that much, and those from the blank were mostly more negative than the measured ones.", "threshold_shift_of_all_cells_V": {"mean": -0.943, "standard_error": 0.091, "cells": 125, "mean_from_the_stack_with_no_layer": -0.665}, "r2SCAN": {"vacuum_step_hafnia_less_silica_eV": -0.841, "slab_gap_eV": 2.277, "highest_filled_state_shares": {"O": 0.94, "Si": 0.0, "Hf": 0.05, "W": 0.01, "Rb": 0.0}, "lowest_empty_state_shares": {"O": 0.38, "Si": 0.04, "Hf": 0.0, "W": 0.58, "Rb": 0.0}, "threshold_shift_V": -0.782, "largest_force_left_eV_per_angstrom": 0.098, "dopants": {"Rb": {"effective_coordination_number": 6.46, "oxygen_bond_angstrom": 3.017, "share_of_its_oxygens_on_Si": 0.43, "share_of_its_oxygens_on_Hf": 0.36}, "W": {"effective_coordination_number": 4.44, "oxygen_bond_angstrom": 1.828, "share_of_its_oxygens_on_Si": 0.21, "share_of_its_oxygens_on_Hf": 0.57}}, "Si_O_Si_bridges": 44, "oxygens_on_one_Si": 8, "O_O_bonds": 0}, "structure_from_the_learned_potentials": {"cell_angstrom": [10.5, 10.5, 30.0], "elements": "O Si O Si O O O Si Si Si Si O O O O O O O Si O O O O O O O O Si Si O O O Si Si Si Si O O O O O Si O Si Si O O Si O O O Si Si Si O O Si O O O O O O O O O O Si Si O O Si O O O O Hf O Hf O Hf O O O O O O O Hf O O O O Hf O Hf Hf Hf Hf Hf O O O O O O O O Hf Hf O O O O O O O O Hf Hf O O Hf O Hf O O Hf O Hf O Hf O O Hf O Hf O Hf Hf O Hf O O O O O O W W Rb O Rb O W O W O O O O W O O W O O O O O O", "tags": "111000110111011110001100110111010010110011110001111000000001000001000001122112111111121221121221221122221211112111222112122222222112112122121122111111111111111111111111111", "positions_angstrom": [[7.646, 9.292, 13.948], [3.8, 2.569, 12.462], [6.816, 2.086, 10.125], [8.991, 2.382, 6.267], [5.299, 9.043, 7.166], [9.316, 6.219, 5.181], [1.682, 2.953, 16.832], [6.291, 1.403, 11.522], [4.609, 7.704, 7.749], [0.888, 3.015, 12.348], [6.253, 3.901, 13.034], [10.203, 8.621, 9.833], [9.418, 9.768, 7.528], [9.099, 0.962, 9.658], [7.247, 5.72, 9.979], [3.133, 7.636, 11.112], [3.967, 5.384, 9.656], [3.86, 3.095, 8.054], [1.38, 1.75, 6.626], [6.755, 5.609, 5.173], [2.366, 2.74, 11.721], [4.848, 7.79, 9.314], [10.026, 8.776, 5.18], [5.055, 3.831, 5.914], [7.249, 5.074, 12.475], [7.764, 7.753, 11.79], [8.08, 2.36, 7.621], [4.322, 6.778, 10.444], [0.574, 4.985, 10.168], [1.072, 6.503, 10.42], [10.437, 7.407, 7.378], [6.895, 2.41, 12.667], [5.292, 5.45, 5.847], [2.692, 6.386, 6.198], [2.271, 0.256, 9.042], [8.342, 5.941, 8.806], [5.403, 6.608, 11.594], [9.688, 5.217, 9.405], [0.071, 2.704, 6.539], [8.96, 0.892, 5.562], [1.728, 4.15, 9.404], [10.078, 0.62, 10.928], [0.351, 4.394, 11.667], [7.866, 9.326, 12.34], [9.948, 10.167, 6.03], [8.339, 5.241, 7.366], [8.464, 3.611, 5.348], [7.692, 1.416, 8.922], [6.758, 10.355, 11.682], [5.501, 8.201, 19.154], [4.756, 3.891, 12.337], [4.161, 2.634, 6.532], [5.199, 0.071, 7.681], [8.218, 5.172, 5.747], [0.951, 0.298, 6.028], [2.693, 2.35, 5.86], [10.4, 7.28, 5.748], [2.547, 5.174, 7.291], [3.906, 0.121, 8.659], [9.278, 10.047, 11.877], [8.208, 7.57, 8.647], [5.4, 6.366, 7.214], [3.919, 6.022, 5.164], [6.625, 0.3, 8.388], [1.715, 1.569, 8.189], [10.309, 1.883, 11.928], [4.995, 1.237, 6.555], [9.597, 8.398, 8.378], [3.162, 4.442, 8.619], [3.12, 7.67, 7.092], [1.366, 6.71, 5.346], [6.99, 6.335, 11.48], [5.266, 6.383, 21.128], [2.02, 9.786, 24.832], [2.021, 6.288, 24.836], [5.86, 4.707, 19.27], [4.505, 4.389, 20.669], [2.018, 2.785, 24.833], [4.404, 1.175, 20.643], [8.163, 6.107, 21.111], [1.812, 2.891, 19.473], [2.559, 7.61, 20.032], [5.625, 2.73, 21.19], [8.877, 7.433, 15.971], [0.885, 0.774, 15.275], [4.425, 4.538, 22.823], [8.151, 0.263, 19.772], [9.675, 4.544, 22.822], [3.171, 8.037, 24.408], [2.172, 6.881, 17.41], [0.09, 9.681, 21.12], [9.678, 8.036, 22.823], [2.888, 4.79, 19.495], [3.167, 1.036, 24.405], [6.946, 1.039, 23.019], [1.592, 9.522, 19.343], [0.585, 9.786, 23.303], [5.836, 6.288, 23.307], [4.266, 8.271, 20.755], [9.568, 7.799, 20.758], [9.672, 1.042, 22.82], [1.7, 4.538, 23.018], [9.711, 9.79, 24.771], [9.709, 2.79, 24.773], [5.651, 9.886, 21.134], [9.713, 6.288, 24.778], [0.395, 4.343, 19.195], [0.191, 8.009, 19.069], [1.409, 6.17, 19.017], [9.448, 4.516, 20.66], [6.95, 4.539, 23.017], [0.35, 6.229, 21.103], [0.465, 2.814, 21.198], [6.88, 6.606, 17.411], [4.421, 1.037, 22.823], [7.272, 6.287, 24.836], [4.462, 9.789, 24.78], [2.576, 8.271, 15.015], [6.788, 6.409, 19.516], [8.417, 1.038, 24.404], [5.073, 8.771, 16.198], [4.462, 6.285, 24.776], [8.421, 8.037, 24.407], [1.705, 8.037, 23.017], [3.168, 4.535, 24.407], [7.269, 2.79, 24.834], [6.952, 8.036, 23.019], [5.832, 2.789, 23.306], [7.271, 9.786, 24.833], [9.718, 1.216, 20.687], [4.662, 1.412, 11.681], [5.833, 9.787, 23.308], [8.544, 2.806, 20.424], [5.569, 0.64, 18.864], [0.582, 2.788, 23.304], [2.739, 9.33, 17.735], [8.419, 4.538, 24.406], [1.696, 1.037, 23.016], [5.879, 5.251, 16.09], [0.584, 6.289, 23.307], [3.091, 2.741, 21.028], [6.968, 8.292, 15.591], [4.427, 8.043, 22.826], [4.459, 2.787, 24.775], [1.037, 8.759, 12.225], [8.785, 5.796, 18.864], [7.378, 9.456, 17.48], [2.073, 9.132, 9.023], [6.838, 9.727, 19.112], [4.804, 1.698, 17.229], [8.532, 1.769, 14.977], [6.055, 3.94, 14.598], [0.633, 6.574, 14.16], [3.418, 2.244, 13.99], [3.401, 7.982, 16.489], [6.421, 6.666, 14.778], [1.424, 8.284, 10.633], [4.221, 6.285, 16.274], [0.098, 5.531, 16.897], [3.526, 1.841, 18.797], [1.176, 0.339, 10.395], [8.898, 5.916, 16.99], [6.201, 1.103, 16.383], [0.973, 3.168, 13.969], [1.974, 2.094, 15.319], [3.461, 1.122, 16.17], [4.967, 3.436, 17.01], [0.761, 1.002, 19.295], [3.086, 10.038, 20.626], [7.805, 8.305, 19.961], [8.055, 4.55, 16.238]]}, "structure_after_r2SCAN": {"cell_angstrom": [10.5, 10.5, 30.0], "elements": "O Si O Si O O O Si Si Si Si O O O O O O O Si O O O O O O O O Si Si O O O Si Si Si Si O O O O O Si O Si Si O O Si O O O Si Si Si O O Si O O O O O O O O O O Si Si O O Si O O O O Hf O Hf O Hf O O O O O O O Hf O O O O Hf O Hf Hf Hf Hf Hf O O O O O O O O Hf Hf O O O O O O O O Hf Hf O O Hf O Hf O O Hf O Hf O Hf O O Hf O Hf O Hf Hf O Hf O O O O O O W W Rb O Rb O W O W O O O O W O O W O O O O O O", "tags": "111000110111011110001100110111010010110011110001111000000001000001000001122112111111121221121221221122221211112111222112122222222112112122121122111111111111111111111111111", "positions_angstrom": [[7.93, 9.318, 13.845], [3.933, 2.571, 12.373], [6.848, 2.092, 10.099], [8.991, 2.382, 6.267], [5.299, 9.043, 7.166], [9.316, 6.219, 5.181], [2.122, 2.992, 16.816], [6.371, 1.36, 11.486], [4.609, 7.704, 7.749], [1.01, 2.986, 12.364], [6.41, 3.865, 12.945], [10.264, 8.611, 9.802], [9.418, 9.768, 7.528], [9.149, 1.02, 9.628], [7.194, 5.724, 9.915], [3.15, 7.547, 11.133], [3.994, 5.36, 9.654], [3.86, 3.095, 8.054], [1.38, 1.75, 6.626], [6.755, 5.609, 5.173], [2.475, 2.751, 11.681], [4.849, 7.777, 9.315], [10.026, 8.776, 5.18], [5.055, 3.831, 5.914], [7.383, 5.032, 12.35], [7.836, 7.743, 11.694], [8.08, 2.36, 7.621], [4.368, 6.745, 10.449], [0.563, 4.954, 10.193], [1.034, 6.467, 10.489], [10.437, 7.407, 7.378], [7.004, 2.35, 12.624], [5.292, 5.45, 5.847], [2.692, 6.386, 6.198], [2.29, 0.271, 9.056], [8.342, 5.941, 8.806], [5.455, 6.602, 11.6], [9.667, 5.204, 9.442], [0.071, 2.704, 6.539], [8.96, 0.892, 5.562], [1.721, 4.16, 9.393], [10.146, 0.67, 10.886], [0.404, 4.341, 11.688], [7.991, 9.309, 12.24], [9.948, 10.167, 6.03], [8.339, 5.241, 7.366], [8.464, 3.611, 5.348], [7.713, 1.413, 8.909], [6.848, 10.316, 11.61], [6.073, 8.226, 18.986], [4.912, 3.872, 12.243], [4.161, 2.634, 6.532], [5.199, 0.071, 7.681], [8.218, 5.172, 5.747], [0.951, 0.298, 6.028], [2.693, 2.35, 5.86], [10.4, 7.28, 5.748], [2.547, 5.174, 7.291], [3.906, 0.121, 8.659], [9.376, 10.037, 11.756], [8.208, 7.57, 8.647], [5.4, 6.366, 7.214], [3.919, 6.022, 5.164], [6.625, 0.3, 8.388], [1.715, 1.569, 8.189], [10.406, 1.86, 11.969], [4.995, 1.237, 6.555], [9.597, 8.398, 8.378], [3.162, 4.442, 8.619], [3.12, 7.67, 7.092], [1.366, 6.71, 5.346], [7.041, 6.328, 11.439], [5.858, 6.401, 20.957], [2.617, 9.811, 24.651], [2.618, 6.313, 24.656], [6.385, 4.76, 19.044], [5.072, 4.412, 20.479], [2.615, 2.81, 24.652], [4.978, 1.2, 20.467], [8.756, 6.151, 20.943], [2.367, 2.916, 19.297], [3.149, 7.626, 19.841], [6.201, 2.76, 20.992], [9.431, 7.442, 15.821], [1.216, 0.764, 15.364], [5.022, 4.563, 22.642], [8.708, 0.291, 19.627], [10.271, 4.569, 22.641], [3.768, 8.062, 24.227], [2.687, 6.926, 17.199], [0.68, 9.703, 20.948], [10.275, 8.061, 22.642], [3.459, 4.804, 19.293], [3.764, 1.061, 24.224], [7.542, 1.064, 22.839], [2.16, 9.556, 19.194], [1.182, 9.811, 23.122], [6.432, 6.313, 23.126], [4.836, 8.29, 20.582], [10.151, 7.827, 20.59], [10.268, 1.068, 22.639], [2.297, 4.563, 22.837], [10.308, 9.815, 24.59], [10.306, 2.815, 24.592], [6.252, 9.906, 20.941], [10.31, 6.313, 24.598], [0.962, 4.377, 19.041], [0.769, 8.028, 18.904], [1.984, 6.19, 18.831], [10.021, 4.529, 20.484], [7.546, 4.564, 22.836], [0.934, 6.259, 20.92], [1.048, 2.833, 21.02], [7.443, 6.647, 17.259], [5.018, 1.062, 22.642], [7.869, 6.312, 24.655], [5.059, 9.814, 24.6], [3.128, 8.39, 14.848], [7.36, 6.432, 19.367], [9.013, 1.063, 24.224], [5.612, 8.776, 16.084], [5.059, 6.31, 24.595], [9.018, 8.062, 24.226], [2.302, 8.062, 22.836], [3.764, 4.56, 24.226], [7.866, 2.815, 24.653], [7.549, 8.061, 22.838], [6.428, 2.814, 23.126], [7.868, 9.811, 24.652], [10.294, 1.239, 20.517], [4.743, 1.376, 11.613], [6.43, 9.812, 23.127], [9.121, 2.822, 20.257], [6.131, 0.662, 18.668], [1.179, 2.813, 23.123], [3.309, 9.373, 17.586], [9.016, 4.563, 24.225], [2.293, 1.062, 22.835], [6.352, 5.267, 16.002], [1.181, 6.314, 23.126], [3.672, 2.77, 20.841], [7.491, 8.265, 15.505], [5.024, 8.068, 22.645], [5.056, 2.812, 24.594], [1.116, 8.785, 12.206], [9.263, 5.674, 18.683], [7.947, 9.517, 17.326], [2.135, 9.13, 9.092], [7.402, 9.754, 18.963], [5.263, 1.654, 17.052], [8.902, 1.744, 14.829], [6.275, 3.963, 14.508], [1.288, 6.54, 14.157], [3.631, 2.283, 13.917], [3.926, 8.05, 16.326], [6.952, 6.644, 14.673], [1.462, 8.228, 10.636], [4.728, 6.321, 16.101], [0.617, 5.53, 16.799], [4.037, 1.784, 18.643], [1.215, 0.428, 10.354], [9.414, 5.906, 16.819], [6.594, 1.029, 16.134], [1.164, 3.114, 13.979], [2.293, 2.091, 15.31], [3.84, 1.146, 16.041], [5.488, 3.387, 16.919], [1.313, 1.017, 19.126], [3.67, 10.047, 20.474], [8.412, 8.31, 19.726], [8.578, 4.581, 15.986]]}, "run_times": ["melt and quench of 2 cells with the learned potential PET-MAD, 64 runs (171 atoms): 2,789 to 5,677 s each on 4 vCPUs (AMD EPYC, Intel Xeon).", "r²SCAN relaxation, 128 runs (171 atoms): 146 to 1,477 s each on 16 vCPUs (AMD EPYC, Intel Xeon).", "HSE06 single point, 4 runs (171 atoms): 483 to 1,180 s each on 16 vCPUs (AMD EPYC, Intel Xeon)."]}